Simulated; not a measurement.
{"material": "amorphous Sr₀.₇Dy₀.₃O₁.₁₅ on 4H-SiC", "family": "amorphous insulators on GaN and silicon carbide", "design": {"channel": "4H-SiC", "host": "Sr", "guest": "Dy", "share": 0.3, "nitrogen": 0}, "what": "one periodic stack of amorphous Sr₀.₇Dy₀.₃O₁.₁₅ and 4H-SiC(0001), with two interfaces", "formula": "Dy12Sr28C120H24O58Si120", "method": "Quenched from the melt with the learned potential PET-MAD, and partly relaxed in r²SCAN (our DFT code) with the channel's inner planes held. The barriers use this stack's line-up, HSE06 edges for the channel, and dielectric-dependent PBE0 edges for the vibrating glass. The channel is two mirrored halves, whose backs are capped with hydrogen and face each other across a gap.", "check_against_measurements": {"summary": "Barriers for holes were compared with 18 photoemission values from three groups, mostly of simple oxides on GaN. A change of insulator within one group's values was 0.63 eV off, against 1.03 eV for predicting no change, but among the metal oxides alone it was hardly better than predicting no change. Barriers for electrons failed the same check (1.6 eV off, no better than no change), and oxynitrides, the interface's own dipole and the other properties are unchecked.", "properties": {"barrier for holes": {"bar": "missed, with an error in a change of 0.63 eV, where 0.5 was allowed and predicting no change gives 1.03", "least_change_taken_as_resolved": "0.65 eV"}}, "failed": {"barrier for electrons": "an error in a change of 1.63 eV, against a bar of 0.50 and 1.60 for predicting no change"}}, "known_limit": "Against 12 measured cases on GaN and SiC, ten of this method's conduction edges were within about 0.8 eV, as often high as low. MgO's was about 3 eV too low, and that of an oxide of Al and Ti 1.5 eV too high. So a change in the barrier for electrons between insulators was no better than predicting none. Where our DFT code holds a lanthanide's 4f shell in the core, it uses pslibrary's PAW files with an added f projector. That projector was set by agreement with VASP, so a repeat in VASP isn't wholly independent.", "caveats": ["The learned potential treated Dy as Y. DFT has Dy with its 4f shell in the core, so the edges leave out any 4f levels.", "By our own rule, a cell is partly crystallised if its cations' strongest Bragg peak is over half a perfect crystal's. Glassy ones have 0.15 to 0.4 of it, and some lie between.", "The hybrid's gaps of these glasses can miss those of real films by about 2 eV either way. Silica's is 9.9 eV against a measured 8.9 (Afanas'ev and Stesmans, 2000), and MgO's barriers on GaN are 2.3 eV for holes and 0.1 for electrons, against a measured 1.2 and 2.8 (Supardan and colleagues, 2019)."], "quench_ps": 13.8, "partly_crystallised": false, "strongest_bragg_peak_of_the_cations": 0.239, "barriers_ev": {"electrons": -0.981, "holes": 2.3}, "r2scan_gap_at_one_k_point_ev": 1.225, "largest_force_left_ev_angstrom": 0.221, "structure_from_learned_potential": {"lattice_angstrom": [[9.228, 5.328, 0.0], [-9.228, 5.328, 0.0], [0.0, 0.0, 48.298]], "sites_fractional": [["Si", 0.0056, 0.5037, 0.5677], ["Si", 0.1707, 0.8437, 0.5689], ["Si", 0.9945, 0.9974, 0.5673], ["Si", 0.1649, 0.3312, 0.558], ["Si", 0.3308, 0.6704, 0.5681], ["Si", 0.3365, 0.1702, 0.5682], ["Si", 0.4995, 0.4993, 0.5691], ["Si", 0.6646, 0.8285, 0.5689], ["Si", 0.5025, 0.0015, 0.5695], ["Si", 0.6684, 0.3371, 0.5684], ["Si", 0.8396, 0.6686, 0.5683], ["Si", 0.8305, 0.1662, 0.5678], ["C", 0.1676, 0.6726, 0.5546], ["C", 0.3377, 0.005, 0.5549], ["C", 0.166, 0.1639, 0.5541], ["C", 0.3332, 0.5013, 0.5548], ["C", 0.5003, 0.8333, 0.5552], ["C", 0.5006, 0.336, 0.5548], ["C", 0.6673, 0.664, 0.5553], ["C", 0.8294, 0.9985, 0.5546], ["C", 0.6663, 0.1688, 0.5548], ["C", 0.8371, 0.5011, 0.5548], ["C", 0.0015, 0.8358, 0.5543], ["C", 0.9987, 0.3333, 0.5536], ["Si", 0.1668, 0.6688, 0.5157], ["Si", 0.3347, 0.0008, 0.5159], ["Si", 0.1666, 0.1649, 0.5144], ["Si", 0.3347, 0.5015, 0.5147], ["Si", 0.5001, 0.834, 0.516], ["Si", 0.5008, 0.3339, 0.5157], ["Si", 0.6671, 0.666, 0.516], ["Si", 0.8315, 0.9988, 0.5156], ["Si", 0.6658, 0.1665, 0.5158], ["Si", 0.8339, 0.5005, 0.5157], ["Si", 0.9999, 0.8331, 0.5156], ["Si", 0.9985, 0.3333, 0.5143], ["C", 0.1667, 0.5, 0.5024], ["C", 0.3333, 0.8333, 0.5024], ["C", 0.1667, 1.0, 0.5024], ["C", 0.3333, 0.3333, 0.5024], ["C", 0.5, 0.6667, 0.5024], ["C", 0.5, 0.1667, 0.5024], ["C", 0.6667, 0.5, 0.5024], ["C", 0.8333, 0.8333, 0.5024], ["C", 0.6667, 1.0, 0.5024], ["C", 0.8333, 0.3333, 0.5024], ["C", 0.0, 0.6667, 0.5024], ["C", 0.0, 0.1667, 0.5024], ["Si", 0.1667, 0.5, 0.4631], ["Si", 0.3333, 0.8333, 0.4631], ["Si", 0.1667, 1.0, 0.4631], ["Si", 0.3333, 0.3333, 0.4631], ["Si", 0.5, 0.6667, 0.4631], ["Si", 0.5, 0.1667, 0.4631], ["Si", 0.6667, 0.5, 0.4631], ["Si", 0.8333, 0.8333, 0.4631], ["Si", 0.6667, 1.0, 0.4631], ["Si", 0.8333, 0.3333, 0.4631], ["Si", 0.0, 0.6667, 0.4631], ["Si", 0.0, 0.1667, 0.4631], ["C", 0.1667, 0.6667, 0.4501], ["C", 0.3333, 0.0, 0.4501], ["C", 0.1667, 0.1667, 0.4501], ["C", 0.3333, 0.5, 0.4501], ["C", 0.5, 0.8333, 0.4501], ["C", 0.5, 0.3333, 0.4501], ["C", 0.6667, 0.6667, 0.4501], ["C", 0.8333, 0.0, 0.4501], ["C", 0.6667, 0.1667, 0.4501], ["C", 0.8333, 0.5, 0.4501], ["C", 0.0, 0.8333, 0.4501], ["C", 0.0, 0.3333, 0.4501], ["Si", 0.1667, 0.6667, 0.411], ["Si", 0.3333, 0.0, 0.411], ["Si", 0.1667, 0.1667, 0.411], ["Si", 0.3333, 0.5, 0.411], ["Si", 0.5, 0.8333, 0.411], ["Si", 0.5, 0.3333, 0.411], ["Si", 0.6667, 0.6667, 0.411], ["Si", 0.8333, 0.0, 0.411], ["Si", 0.6667, 0.1667, 0.411], ["Si", 0.8333, 0.5, 0.411], ["Si", 0.0, 0.8333, 0.411], ["Si", 0.0, 0.3333, 0.411], ["C", 1.0, 0.5, 0.3981], ["C", 0.1667, 0.8333, 0.3981], ["C", 0.0, 0.0, 0.3981], ["C", 0.1667, 0.3333, 0.3981], ["C", 0.3333, 0.6667, 0.3981], ["C", 0.3333, 0.1667, 0.3981], ["C", 0.5, 0.5, 0.3981], ["C", 0.6667, 0.8333, 0.3981], ["C", 0.5, 1.0, 0.3981], ["C", 0.6667, 0.3333, 0.3981], ["C", 0.8333, 0.6667, 0.3981], ["C", 0.8333, 0.1667, 0.3981], ["Si", 1.0, 0.5, 0.3589], ["Si", 0.1667, 0.8333, 0.3589], ["Si", 0.0, 0.0, 0.3589], ["Si", 0.1667, 0.3333, 0.3589], ["Si", 0.3333, 0.6667, 0.3589], ["Si", 0.3333, 0.1667, 0.3589], ["Si", 0.5, 0.5, 0.3589], ["Si", 0.6667, 0.8333, 0.3589], ["Si", 0.5, 1.0, 0.3589], ["Si", 0.6667, 0.3333, 0.3589], ["Si", 0.8333, 0.6667, 0.3589], ["Si", 0.8333, 0.1667, 0.3589], ["C", 0.1667, 0.6667, 0.3458], ["C", 0.3333, 0.0, 0.3458], ["C", 0.1667, 0.1667, 0.3458], ["C", 0.3333, 0.5, 0.3458], ["C", 0.5, 0.8333, 0.3458], ["C", 0.5, 0.3333, 0.3458], ["C", 0.6667, 0.6667, 0.3458], ["C", 0.8333, 0.0, 0.3458], ["C", 0.6667, 0.1667, 0.3458], ["C", 0.8333, 0.5, 0.3458], ["C", 0.0, 0.8333, 0.3458], ["C", 0.0, 0.3333, 0.3458], ["H", 0.1667, 0.6667, 0.3237], ["H", 0.3333, 0.0, 0.3237], ["H", 0.1667, 0.1667, 0.3237], ["H", 0.3333, 0.5, 0.3237], ["H", 0.5, 0.8333, 0.3237], ["H", 0.5, 0.3333, 0.3237], ["H", 0.6667, 0.6667, 0.3237], ["H", 0.8333, 0.0, 0.3237], ["H", 0.6667, 0.1667, 0.3237], ["H", 0.8333, 0.5, 0.3237], ["H", 0.0, 0.8333, 0.3237], ["H", 0.0, 0.3333, 0.3237], ["Si", 0.9985, 0.5024, 0.998], ["Si", 0.1636, 0.8372, 0.9985], ["Si", 0.0042, 0.0142, 0.9999], ["Si", 0.1665, 0.3365, 0.9999], ["Si", 0.3298, 0.6665, 0.9983], ["Si", 0.334, 0.1698, 0.9984], ["Si", 0.4999, 0.5024, 0.9983], ["Si", 0.6736, 0.8342, 0.9984], ["Si", 0.5035, 0.9956, 0.9979], ["Si", 0.6675, 0.3326, 0.9987], ["Si", 0.8322, 0.6642, 0.0005], ["Si", 0.831, 0.167, 0.0096], ["C", 0.1642, 0.6686, 0.012], ["C", 0.3356, 0.0009, 0.0113], ["C", 0.1703, 0.1724, 0.0135], ["C", 0.3336, 0.5022, 0.0123], ["C", 0.5023, 0.8307, 0.0118], ["C", 0.502, 0.3358, 0.0119], ["C", 0.6665, 0.6663, 0.0128], ["C", 0.8335, 0.0012, 0.0142], ["C", 0.6634, 0.166, 0.0134], ["C", 0.8331, 0.4982, 0.0129], ["C", 0.998, 0.8389, 0.0122], ["C", 0.9987, 0.3359, 0.0133], ["Si", 0.1662, 0.6675, 0.0513], ["Si", 0.3335, 0.9997, 0.051], ["Si", 0.1681, 0.1677, 0.0521], ["Si", 0.3342, 0.5006, 0.0515], ["Si", 0.4997, 0.8321, 0.0512], ["Si", 0.5003, 0.3343, 0.0513], ["Si", 0.6657, 0.666, 0.0518], ["Si", 0.8331, 0.9988, 0.0533], ["Si", 0.6646, 0.1665, 0.0529], ["Si", 0.8333, 0.4999, 0.0518], ["Si", 0.0002, 0.8346, 0.0516], ["Si", 0.0009, 0.3351, 0.053], ["C", 0.1667, 0.5, 0.0651], ["C", 0.3333, 0.8333, 0.0651], ["C", 0.1667, 1.0, 0.0651], ["C", 0.3333, 0.3333, 0.0651], ["C", 0.5, 0.6667, 0.0651], ["C", 0.5, 0.1667, 0.0651], ["C", 0.6667, 0.5, 0.0651], ["C", 0.8333, 0.8333, 0.0651], ["C", 0.6667, 1.0, 0.0651], ["C", 0.8333, 0.3333, 0.0651], ["C", 0.0, 0.6667, 0.0651], ["C", 0.0, 0.1667, 0.0651], ["Si", 0.1667, 0.5, 0.1043], ["Si", 0.3333, 0.8333, 0.1043], ["Si", 0.1667, 1.0, 0.1043], ["Si", 0.3333, 0.3333, 0.1043], ["Si", 0.5, 0.6667, 0.1043], ["Si", 0.5, 0.1667, 0.1043], ["Si", 0.6667, 0.5, 0.1043], ["Si", 0.8333, 0.8333, 0.1043], ["Si", 0.6667, 1.0, 0.1043], ["Si", 0.8333, 0.3333, 0.1043], ["Si", 0.0, 0.6667, 0.1043], ["Si", 0.0, 0.1667, 0.1043], ["C", 0.1667, 0.6667, 0.1173], ["C", 0.3333, 0.0, 0.1173], ["C", 0.1667, 0.1667, 0.1173], ["C", 0.3333, 0.5, 0.1173], ["C", 0.5, 0.8333, 0.1173], ["C", 0.5, 0.3333, 0.1173], ["C", 0.6667, 0.6667, 0.1173], ["C", 0.8333, 0.0, 0.1173], ["C", 0.6667, 0.1667, 0.1173], ["C", 0.8333, 0.5, 0.1173], ["C", 0.0, 0.8333, 0.1173], ["C", 0.0, 0.3333, 0.1173], ["Si", 0.1667, 0.6667, 0.1564], ["Si", 0.3333, 0.0, 0.1564], ["Si", 0.1667, 0.1667, 0.1564], ["Si", 0.3333, 0.5, 0.1564], ["Si", 0.5, 0.8333, 0.1564], ["Si", 0.5, 0.3333, 0.1564], ["Si", 0.6667, 0.6667, 0.1564], ["Si", 0.8333, 0.0, 0.1564], ["Si", 0.6667, 0.1667, 0.1564], ["Si", 0.8333, 0.5, 0.1564], ["Si", 0.0, 0.8333, 0.1564], ["Si", 0.0, 0.3333, 0.1564], ["C", 1.0, 0.5, 0.1693], ["C", 0.1667, 0.8333, 0.1693], ["C", 0.0, 0.0, 0.1693], ["C", 0.1667, 0.3333, 0.1693], ["C", 0.3333, 0.6667, 0.1693], ["C", 0.3333, 0.1667, 0.1693], ["C", 0.5, 0.5, 0.1693], ["C", 0.6667, 0.8333, 0.1693], ["C", 0.5, 1.0, 0.1693], ["C", 0.6667, 0.3333, 0.1693], ["C", 0.8333, 0.6667, 0.1693], ["C", 0.8333, 0.1667, 0.1693], ["Si", 1.0, 0.5, 0.2085], ["Si", 0.1667, 0.8333, 0.2085], ["Si", 0.0, 0.0, 0.2085], ["Si", 0.1667, 0.3333, 0.2085], ["Si", 0.3333, 0.6667, 0.2085], ["Si", 0.3333, 0.1667, 0.2085], ["Si", 0.5, 0.5, 0.2085], ["Si", 0.6667, 0.8333, 0.2085], ["Si", 0.5, 1.0, 0.2085], ["Si", 0.6667, 0.3333, 0.2085], ["Si", 0.8333, 0.6667, 0.2085], ["Si", 0.8333, 0.1667, 0.2085], ["C", 0.1667, 0.6667, 0.2216], ["C", 0.3333, 0.0, 0.2216], ["C", 0.1667, 0.1667, 0.2216], ["C", 0.3333, 0.5, 0.2216], ["C", 0.5, 0.8333, 0.2216], ["C", 0.5, 0.3333, 0.2216], ["C", 0.6667, 0.6667, 0.2216], ["C", 0.8333, 0.0, 0.2216], ["C", 0.6667, 0.1667, 0.2216], ["C", 0.8333, 0.5, 0.2216], ["C", 0.0, 0.8333, 0.2216], ["C", 0.0, 0.3333, 0.2216], ["H", 0.1667, 0.6667, 0.2437], ["H", 0.3333, 0.0, 0.2437], ["H", 0.1667, 0.1667, 0.2437], ["H", 0.3333, 0.5, 0.2437], ["H", 0.5, 0.8333, 0.2437], ["H", 0.5, 0.3333, 0.2437], ["H", 0.6667, 0.6667, 0.2437], ["H", 0.8333, 0.0, 0.2437], ["H", 0.6667, 0.1667, 0.2437], ["H", 0.8333, 0.5, 0.2437], ["H", 0.0, 0.8333, 0.2437], ["H", 0.0, 0.3333, 0.2437], ["Sr", 0.028, 0.2934, 0.6872], ["O", 0.1459, 0.8386, 0.9647], ["Dy", 0.6604, 0.4808, 0.9384], ["O", 0.4909, 0.3307, 0.909], ["O", 0.0214, 0.4956, 0.6008], ["O", 0.2876, 0.3225, 0.8454], ["Dy", 0.7474, 0.3655, 0.7022], ["O", 0.4945, 0.194, 0.7961], ["O", 0.4589, 0.776, 0.7331], ["O", 0.075, 0.8799, 0.6616], ["O", 0.086, 0.8202, 0.7191], ["O", 0.053, 0.9123, 0.7826], ["O", 0.0244, 0.2139, 0.9003], ["O", 0.6724, 0.3217, 0.9651], ["O", 0.0622, 0.512, 0.7821], ["Sr", 0.9374, 0.2945, 0.7565], ["Sr", 0.8541, 0.7366, 0.6904], ["O", 0.388, 0.5969, 0.8898], ["O", 0.0368, 0.5815, 0.8976], ["O", 0.6672, 0.3462, 0.6019], ["Sr", 0.2325, 0.6662, 0.7048], ["O", 0.5022, 0.5074, 0.9638], ["O", 0.3298, 0.1799, 0.6017], ["O", 0.0004, 0.0424, 0.9669], ["O", 0.4337, 0.4322, 0.768], ["Sr", 0.9245, 0.2462, 0.944], ["O", 0.0962, 0.221, 0.732], ["Dy", 0.1566, 0.6833, 0.9359], ["O", 0.4135, 0.8823, 0.7989], ["O", 0.9656, 0.4611, 0.7174], ["Dy", 0.6119, 0.377, 0.7673], ["O", 0.3073, 0.1016, 0.732], ["Sr", 0.6094, 0.6801, 0.7478], ["O", 0.5966, 0.9147, 0.8553], ["O", 0.8308, 0.6513, 0.9669], ["O", 0.7842, 0.5895, 0.8485], ["Sr", 0.1885, 0.8593, 0.8198], ["Sr", 0.3567, 0.3279, 0.7185], ["Sr", 0.0732, 0.6872, 0.6341], ["O", 0.3372, 0.1771, 0.6672], ["O", 0.5073, 1.0, 0.6031], ["Sr", 0.8974, 0.4658, 0.8242], ["O", 0.9944, 0.0044, 0.6005], ["O", 0.6591, 0.4941, 0.724], ["O", 0.6624, 0.814, 0.6025], ["O", 0.7638, 0.1941, 0.6753], ["O", 0.0056, 0.9083, 0.8496], ["O", 0.1911, 0.6458, 0.8404], ["Dy", 0.375, 0.7904, 0.8717], ["O", 0.7663, 0.5088, 0.6603], ["O", 0.838, 0.1795, 0.6008], ["Sr", 0.8522, 0.0656, 0.8625], ["O", 0.1471, 0.3406, 0.9672], ["Sr", 0.5291, 0.4917, 0.8702], ["Sr", 0.5037, 0.1744, 0.6337], ["O", 0.3626, 0.9971, 0.8541], ["Sr", 0.5162, 0.7528, 0.9341], ["Dy", 0.0549, 0.9944, 0.7418], ["O", 0.3591, 0.8371, 0.9139], ["Dy", 0.1566, 0.0614, 0.6328], ["Sr", 0.3014, 0.6217, 0.7984], ["Dy", 0.9362, 0.8516, 0.9431], ["Sr", 0.2212, 0.4239, 0.6231], ["Dy", 0.2631, 0.982, 0.691], ["O", 0.676, 0.7772, 0.6604], ["Sr", 0.8314, 0.7706, 0.8151], ["O", 0.3182, 0.6641, 0.9647], ["O", 0.1774, 0.8668, 0.602], ["Dy", 0.677, 0.6152, 0.6295], ["O", 0.7096, 0.8446, 0.9657], ["O", 0.5295, 0.9991, 0.9651], ["Sr", 0.4191, 0.0725, 0.933], ["O", 0.32, 0.6578, 0.6012], ["O", 0.7983, 0.213, 0.8312], ["O", 0.4856, 0.4979, 0.6031], ["Sr", 0.8277, 0.0116, 0.6325], ["O", 0.1765, 0.532, 0.6624], ["Sr", 0.2909, 0.2347, 0.8012], ["Sr", 0.639, 0.9359, 0.6989], ["Sr", 0.9817, 0.6453, 0.7552], ["Sr", 0.1503, 0.4358, 0.8725], ["Sr", 0.4678, 0.8066, 0.6347], ["Sr", 0.4528, 0.0069, 0.7563], ["O", 0.8516, 0.6696, 0.602], ["O", 0.8239, 0.8824, 0.7269], ["O", 0.088, 0.8951, 0.9099], ["Sr", 0.287, 0.3255, 0.9337], ["O", 0.0677, 0.1944, 0.6471], ["O", 0.3299, 0.1765, 0.9651], ["Dy", 0.5558, 0.0645, 0.8276], ["O", 0.7843, 0.5647, 0.786], ["O", 0.7682, 0.679, 0.9114], ["Dy", 0.9411, 0.7122, 0.8818], ["O", 0.3982, 0.895, 0.6774], ["Sr", 0.2091, 0.0932, 0.8754], ["O", 0.9968, 0.4935, 0.9644], ["O", 0.6814, 0.2345, 0.7421], ["Sr", 0.8448, 0.352, 0.6324]]}, "structure_after_r2scan": {"lattice_angstrom": [[9.228, 5.328, 0.0], [-9.228, 5.328, 0.0], [0.0, 0.0, 48.298]], "sites_fractional": [["Si", 0.0023, 0.5018, 0.5675], ["Si", 0.169, 0.8418, 0.5683], ["Si", 0.9958, 0.9979, 0.5668], ["Si", 0.1647, 0.3311, 0.5573], ["Si", 0.3276, 0.6664, 0.5684], ["Si", 0.3365, 0.1694, 0.5685], ["Si", 0.4977, 0.4981, 0.5686], ["Si", 0.6657, 0.8284, 0.568], ["Si", 0.5016, 0.0003, 0.5695], ["Si", 0.669, 0.3388, 0.5688], ["Si", 0.8386, 0.6685, 0.5681], ["Si", 0.8319, 0.1652, 0.5685], ["C", 0.1661, 0.6708, 0.5548], ["C", 0.3371, 0.004, 0.555], ["C", 0.1671, 0.1647, 0.5541], ["C", 0.3325, 0.5009, 0.5545], ["C", 0.4984, 0.8313, 0.5556], ["C", 0.5003, 0.3348, 0.555], ["C", 0.6664, 0.6629, 0.555], ["C", 0.8304, 0.999, 0.5545], ["C", 0.6672, 0.1689, 0.5557], ["C", 0.8359, 0.501, 0.5546], ["C", 0.0007, 0.8352, 0.5541], ["C", 0.9981, 0.3323, 0.5537], ["Si", 0.1666, 0.6686, 0.5157], ["Si", 0.3349, 0.0009, 0.5159], ["Si", 0.1669, 0.1651, 0.5143], ["Si", 0.3345, 0.5014, 0.5144], ["Si", 0.4994, 0.8334, 0.5161], ["Si", 0.5009, 0.3335, 0.5159], ["Si", 0.667, 0.6654, 0.5159], ["Si", 0.8317, 0.999, 0.5156], ["Si", 0.6661, 0.1665, 0.5162], ["Si", 0.8337, 0.5006, 0.5157], ["Si", 0.9995, 0.8328, 0.5155], ["Si", 0.9982, 0.3329, 0.5142], ["C", 0.1667, 0.5, 0.5024], ["C", 0.3333, 0.8333, 0.5024], ["C", 0.1667, 1.0, 0.5024], ["C", 0.3333, 0.3333, 0.5024], ["C", 0.5, 0.6667, 0.5024], ["C", 0.5, 0.1667, 0.5024], ["C", 0.6667, 0.5, 0.5024], ["C", 0.8333, 0.8333, 0.5024], ["C", 0.6667, 1.0, 0.5024], ["C", 0.8333, 0.3333, 0.5024], ["C", 0.0, 0.6667, 0.5024], ["C", 0.0, 0.1667, 0.5024], ["Si", 0.1667, 0.5, 0.4631], ["Si", 0.3333, 0.8333, 0.4631], ["Si", 0.1667, 1.0, 0.4631], ["Si", 0.3333, 0.3333, 0.4631], ["Si", 0.5, 0.6667, 0.4631], ["Si", 0.5, 0.1667, 0.4631], ["Si", 0.6667, 0.5, 0.4631], ["Si", 0.8333, 0.8333, 0.4631], ["Si", 0.6667, 1.0, 0.4631], ["Si", 0.8333, 0.3333, 0.4631], ["Si", 0.0, 0.6667, 0.4631], ["Si", 0.0, 0.1667, 0.4631], ["C", 0.1667, 0.6667, 0.4501], ["C", 0.3333, 0.0, 0.4501], ["C", 0.1667, 0.1667, 0.4501], ["C", 0.3333, 0.5, 0.4501], ["C", 0.5, 0.8333, 0.4501], ["C", 0.5, 0.3333, 0.4501], ["C", 0.6667, 0.6667, 0.4501], ["C", 0.8333, 0.0, 0.4501], ["C", 0.6667, 0.1667, 0.4501], ["C", 0.8333, 0.5, 0.4501], ["C", 0.0, 0.8333, 0.4501], ["C", 0.0, 0.3333, 0.4501], ["Si", 0.1667, 0.6667, 0.411], ["Si", 0.3333, 0.0, 0.411], ["Si", 0.1667, 0.1667, 0.411], ["Si", 0.3333, 0.5, 0.411], ["Si", 0.5, 0.8333, 0.411], ["Si", 0.5, 0.3333, 0.411], ["Si", 0.6667, 0.6667, 0.411], ["Si", 0.8333, 0.0, 0.411], ["Si", 0.6667, 0.1667, 0.411], ["Si", 0.8333, 0.5, 0.411], ["Si", 0.0, 0.8333, 0.411], ["Si", 0.0, 0.3333, 0.411], ["C", 1.0, 0.5, 0.3981], ["C", 0.1667, 0.8333, 0.3981], ["C", 0.0, 0.0, 0.3981], ["C", 0.1667, 0.3333, 0.3981], ["C", 0.3333, 0.6667, 0.3981], ["C", 0.3333, 0.1667, 0.3981], ["C", 0.5, 0.5, 0.3981], ["C", 0.6667, 0.8333, 0.3981], ["C", 0.5, 1.0, 0.3981], ["C", 0.6667, 0.3333, 0.3981], ["C", 0.8333, 0.6667, 0.3981], ["C", 0.8333, 0.1667, 0.3981], ["Si", 1.0, 0.5, 0.3589], ["Si", 0.1667, 0.8333, 0.3589], ["Si", 0.0, 0.0, 0.3589], ["Si", 0.1667, 0.3333, 0.3589], ["Si", 0.3333, 0.6667, 0.3589], ["Si", 0.3333, 0.1667, 0.3589], ["Si", 0.5, 0.5, 0.3589], ["Si", 0.6667, 0.8333, 0.3589], ["Si", 0.5, 1.0, 0.3589], ["Si", 0.6667, 0.3333, 0.3589], ["Si", 0.8333, 0.6667, 0.3589], ["Si", 0.8333, 0.1667, 0.3589], ["C", 0.1667, 0.6667, 0.3458], ["C", 0.3333, 0.0, 0.3458], ["C", 0.1667, 0.1667, 0.3458], ["C", 0.3333, 0.5, 0.3458], ["C", 0.5, 0.8333, 0.3458], ["C", 0.5, 0.3333, 0.3458], ["C", 0.6667, 0.6667, 0.3458], ["C", 0.8333, 0.0, 0.3458], ["C", 0.6667, 0.1667, 0.3458], ["C", 0.8333, 0.5, 0.3458], ["C", 0.0, 0.8333, 0.3458], ["C", 0.0, 0.3333, 0.3458], ["H", 0.1667, 0.6667, 0.3237], ["H", 0.3333, 0.0, 0.3237], ["H", 0.1667, 0.1667, 0.3237], ["H", 0.3333, 0.5, 0.3237], ["H", 0.5, 0.8333, 0.3237], ["H", 0.5, 0.3333, 0.3237], ["H", 0.6667, 0.6667, 0.3237], ["H", 0.8333, 0.0, 0.3237], ["H", 0.6667, 0.1667, 0.3237], ["H", 0.8333, 0.5, 0.3237], ["H", 0.0, 0.8333, 0.3237], ["H", 0.0, 0.3333, 0.3237], ["Si", 0.0005, 0.5049, 0.9996], ["Si", 0.1651, 0.836, 0.9991], ["Si", 0.0073, 0.0088, 0.9991], ["Si", 0.1637, 0.3347, 0.999], ["Si", 0.3293, 0.6667, 0.9988], ["Si", 0.3376, 0.1683, 0.9993], ["Si", 0.4969, 0.5004, 0.9991], ["Si", 0.6729, 0.8318, 0.998], ["Si", 0.5055, 0.9951, 0.9987], ["Si", 0.671, 0.3312, 0.9994], ["Si", 0.8293, 0.6596, 0.0007], ["Si", 0.8325, 0.1657, 0.0088], ["C", 0.1661, 0.6695, 0.013], ["C", 0.3367, 0.9996, 0.0119], ["C", 0.1709, 0.1711, 0.0128], ["C", 0.3306, 0.5001, 0.0122], ["C", 0.503, 0.8294, 0.0119], ["C", 0.5042, 0.3355, 0.0121], ["C", 0.6654, 0.6647, 0.0129], ["C", 0.8359, 0.0001, 0.0129], ["C", 0.6652, 0.1646, 0.0138], ["C", 0.8335, 0.4974, 0.0136], ["C", 0.9972, 0.8344, 0.0121], ["C", 0.999, 0.3355, 0.0133], ["Si", 0.1666, 0.6678, 0.0517], ["Si", 0.3337, 0.9991, 0.0513], ["Si", 0.1681, 0.1676, 0.0517], ["Si", 0.3333, 0.4999, 0.0514], ["Si", 0.4999, 0.8315, 0.0512], ["Si", 0.5011, 0.3344, 0.0514], ["Si", 0.6654, 0.6658, 0.0517], ["Si", 0.8334, 0.9987, 0.0528], ["Si", 0.6653, 0.1664, 0.0531], ["Si", 0.8332, 0.4998, 0.0522], ["Si", 0.9998, 0.8337, 0.0515], ["Si", 0.0004, 0.3345, 0.0529], ["C", 0.1667, 0.5, 0.0651], ["C", 0.3333, 0.8333, 0.0651], ["C", 0.1667, 1.0, 0.0651], ["C", 0.3333, 0.3333, 0.0651], ["C", 0.5, 0.6667, 0.0651], ["C", 0.5, 0.1667, 0.0651], ["C", 0.6667, 0.5, 0.0651], ["C", 0.8333, 0.8333, 0.0651], ["C", 0.6667, 1.0, 0.0651], ["C", 0.8333, 0.3333, 0.0651], ["C", 0.0, 0.6667, 0.0651], ["C", 0.0, 0.1667, 0.0651], ["Si", 0.1667, 0.5, 0.1043], ["Si", 0.3333, 0.8333, 0.1043], ["Si", 0.1667, 1.0, 0.1043], ["Si", 0.3333, 0.3333, 0.1043], ["Si", 0.5, 0.6667, 0.1043], ["Si", 0.5, 0.1667, 0.1043], ["Si", 0.6667, 0.5, 0.1043], ["Si", 0.8333, 0.8333, 0.1043], ["Si", 0.6667, 1.0, 0.1043], ["Si", 0.8333, 0.3333, 0.1043], ["Si", 0.0, 0.6667, 0.1043], ["Si", 0.0, 0.1667, 0.1043], ["C", 0.1667, 0.6667, 0.1173], ["C", 0.3333, 0.0, 0.1173], ["C", 0.1667, 0.1667, 0.1173], ["C", 0.3333, 0.5, 0.1173], ["C", 0.5, 0.8333, 0.1173], ["C", 0.5, 0.3333, 0.1173], ["C", 0.6667, 0.6667, 0.1173], ["C", 0.8333, 0.0, 0.1173], ["C", 0.6667, 0.1667, 0.1173], ["C", 0.8333, 0.5, 0.1173], ["C", 0.0, 0.8333, 0.1173], ["C", 0.0, 0.3333, 0.1173], ["Si", 0.1667, 0.6667, 0.1564], ["Si", 0.3333, 0.0, 0.1564], ["Si", 0.1667, 0.1667, 0.1564], ["Si", 0.3333, 0.5, 0.1564], ["Si", 0.5, 0.8333, 0.1564], ["Si", 0.5, 0.3333, 0.1564], ["Si", 0.6667, 0.6667, 0.1564], ["Si", 0.8333, 0.0, 0.1564], ["Si", 0.6667, 0.1667, 0.1564], ["Si", 0.8333, 0.5, 0.1564], ["Si", 0.0, 0.8333, 0.1564], ["Si", 0.0, 0.3333, 0.1564], ["C", 1.0, 0.5, 0.1693], ["C", 0.1667, 0.8333, 0.1693], ["C", 0.0, 0.0, 0.1693], ["C", 0.1667, 0.3333, 0.1693], ["C", 0.3333, 0.6667, 0.1693], ["C", 0.3333, 0.1667, 0.1693], ["C", 0.5, 0.5, 0.1693], ["C", 0.6667, 0.8333, 0.1693], ["C", 0.5, 1.0, 0.1693], ["C", 0.6667, 0.3333, 0.1693], ["C", 0.8333, 0.6667, 0.1693], ["C", 0.8333, 0.1667, 0.1693], ["Si", 1.0, 0.5, 0.2085], ["Si", 0.1667, 0.8333, 0.2085], ["Si", 0.0, 0.0, 0.2085], ["Si", 0.1667, 0.3333, 0.2085], ["Si", 0.3333, 0.6667, 0.2085], ["Si", 0.3333, 0.1667, 0.2085], ["Si", 0.5, 0.5, 0.2085], ["Si", 0.6667, 0.8333, 0.2085], ["Si", 0.5, 1.0, 0.2085], ["Si", 0.6667, 0.3333, 0.2085], ["Si", 0.8333, 0.6667, 0.2085], ["Si", 0.8333, 0.1667, 0.2085], ["C", 0.1667, 0.6667, 0.2216], ["C", 0.3333, 0.0, 0.2216], ["C", 0.1667, 0.1667, 0.2216], ["C", 0.3333, 0.5, 0.2216], ["C", 0.5, 0.8333, 0.2216], ["C", 0.5, 0.3333, 0.2216], ["C", 0.6667, 0.6667, 0.2216], ["C", 0.8333, 0.0, 0.2216], ["C", 0.6667, 0.1667, 0.2216], ["C", 0.8333, 0.5, 0.2216], ["C", 0.0, 0.8333, 0.2216], ["C", 0.0, 0.3333, 0.2216], ["H", 0.1667, 0.6667, 0.2437], ["H", 0.3333, 0.0, 0.2437], ["H", 0.1667, 0.1667, 0.2437], ["H", 0.3333, 0.5, 0.2437], ["H", 0.5, 0.8333, 0.2437], ["H", 0.5, 0.3333, 0.2437], ["H", 0.6667, 0.6667, 0.2437], ["H", 0.8333, 0.0, 0.2437], ["H", 0.6667, 0.1667, 0.2437], ["H", 0.8333, 0.5, 0.2437], ["H", 0.0, 0.8333, 0.2437], ["H", 0.0, 0.3333, 0.2437], ["Sr", 0.9971, 0.2393, 0.6883], ["O", 0.1517, 0.8394, 0.9652], ["Dy", 0.6276, 0.4516, 0.9405], ["O", 0.4634, 0.2894, 0.9106], ["O", 0.0124, 0.4882, 0.6006], ["O", 0.264, 0.2685, 0.8484], ["Dy", 0.7176, 0.3103, 0.7032], ["O", 0.4641, 0.1355, 0.7946], ["O", 0.435, 0.7219, 0.7298], ["O", 0.066, 0.8409, 0.6602], ["O", 0.0674, 0.7672, 0.7178], ["O", 0.0274, 0.8463, 0.781], ["O", 0.9951, 0.1797, 0.9006], ["O", 0.6831, 0.3192, 0.9656], ["O", 0.0592, 0.4694, 0.7823], ["Sr", 0.9172, 0.2474, 0.758], ["Sr", 0.845, 0.6941, 0.6878], ["O", 0.3842, 0.5687, 0.8886], ["O", 0.0058, 0.5226, 0.9034], ["O", 0.6713, 0.3565, 0.6025], ["Sr", 0.2034, 0.6076, 0.7032], ["O", 0.4917, 0.5026, 0.9648], ["O", 0.3297, 0.1764, 0.6024], ["O", 0.0137, 0.0259, 0.9655], ["O", 0.4353, 0.4161, 0.7775], ["Sr", 0.9148, 0.2925, 0.9396], ["O", 0.0758, 0.1692, 0.7324], ["Dy", 0.1506, 0.6812, 0.9366], ["O", 0.409, 0.8298, 0.7973], ["O", 0.9364, 0.4093, 0.7183], ["Dy", 0.5876, 0.3277, 0.7682], ["O", 0.2853, 0.0484, 0.7303], ["Sr", 0.5817, 0.6255, 0.7458], ["O", 0.592, 0.8782, 0.8537], ["O", 0.8176, 0.6374, 0.967], ["O", 0.7676, 0.5307, 0.8499], ["Sr", 0.1782, 0.8087, 0.8185], ["Sr", 0.3361, 0.2661, 0.7113], ["Sr", 0.1255, 0.6813, 0.6325], ["O", 0.333, 0.1324, 0.6682], ["O", 0.5052, 0.9976, 0.6033], ["Sr", 0.8903, 0.4179, 0.824], ["O", 0.0027, 0.0085, 0.6], ["O", 0.6054, 0.4207, 0.7246], ["O", 0.6673, 0.8152, 0.6013], ["O", 0.7394, 0.1481, 0.6748], ["O", 0.9991, 0.8443, 0.8494], ["O", 0.1814, 0.603, 0.8416], ["Dy", 0.3737, 0.7571, 0.8709], ["O", 0.7236, 0.4519, 0.6619], ["O", 0.8455, 0.1761, 0.6019], ["Sr", 0.845, 0.031, 0.8619], ["O", 0.1364, 0.3352, 0.9661], ["Sr", 0.5128, 0.4469, 0.872], ["Sr", 0.5116, 0.1767, 0.6337], ["O", 0.3569, 0.9543, 0.8515], ["Sr", 0.5004, 0.715, 0.9346], ["Dy", 0.0367, 0.9407, 0.7409], ["O", 0.3534, 0.8144, 0.9121], ["Dy", 0.156, 0.029, 0.6315], ["Sr", 0.2964, 0.5687, 0.7994], ["Dy", 0.9102, 0.8277, 0.9426], ["Sr", 0.1978, 0.3864, 0.6215], ["Dy", 0.2451, 0.9271, 0.6895], ["O", 0.6705, 0.7446, 0.6593], ["Sr", 0.8131, 0.7064, 0.8159], ["O", 0.3143, 0.6678, 0.9653], ["O", 0.1747, 0.8631, 0.6016], ["Dy", 0.6707, 0.5786, 0.6282], ["O", 0.7055, 0.8345, 0.9649], ["O", 0.5354, 0.9992, 0.9661], ["Sr", 0.4089, 0.0461, 0.9348], ["O", 0.3095, 0.6454, 0.6019], ["O", 0.7902, 0.1624, 0.8257], ["O", 0.4791, 0.494, 0.6026], ["Sr", 0.8325, 0.9954, 0.632], ["O", 0.1187, 0.4684, 0.6609], ["Sr", 0.2774, 0.197, 0.8034], ["Sr", 0.6177, 0.8786, 0.697], ["Sr", 0.9715, 0.5978, 0.7558], ["Sr", 0.145, 0.4, 0.874], ["Sr", 0.4857, 0.8003, 0.6312], ["Sr", 0.4317, 0.9575, 0.7552], ["O", 0.849, 0.6707, 0.6019], ["O", 0.805, 0.8265, 0.7258], ["O", 0.069, 0.843, 0.911], ["Sr", 0.2237, 0.2412, 0.9349], ["O", 0.073, 0.1626, 0.6497], ["O", 0.3442, 0.1738, 0.9661], ["Dy", 0.5458, 0.0156, 0.8244], ["O", 0.776, 0.4978, 0.7869], ["O", 0.7449, 0.6386, 0.9108], ["Dy", 0.9192, 0.6564, 0.8837], ["O", 0.3606, 0.823, 0.6739], ["Sr", 0.2059, 0.0349, 0.8747], ["O", 0.0018, 0.506, 0.9661], ["O", 0.6585, 0.1827, 0.7426], ["Sr", 0.8509, 0.3469, 0.6345]]}, "definitions": "The barrier for holes is the channel's valence edge less the insulator's, and that for electrons is the insulator's conduction edge less the channel's. By our own rule, the glass's valence edge passes over one filled level for every 20 anions, which in oxides usually puts it 0.2 to 0.7 eV under the highest, and with nitrogen can put it further. Its conduction edge passes over up to as many empty levels that are spread over fewer than ten atoms.", "run_times": ["r²SCAN and HSE06 on the channel's crystal in our DFT code (8 atoms): 8 s on 16 vCPUs (Intel Xeon).", "melt, quench and vibrations of the glass with PET-MAD, 6 runs (99 atoms): 1,023 to 1,718 s each on 4 vCPUs (AMD EPYC, Intel Xeon).", "r²SCAN relaxation of the glass in our DFT code, 6 runs (99 atoms): 193 to 732 s each on 16 vCPUs (Intel Xeon).", "levels of the glass in our DFT code, once with HSE06 and twice with dielectric-dependent PBE0, 6 runs (99 atoms): 386 to 774 s each on 16 vCPUs (Intel Xeon).", "melt and quench of the insulator on the channel with PET-MAD, 10 runs (266 atoms): 565 to 1,696 s each on 16 vCPUs (AMD EPYC, Intel Xeon).", "r²SCAN relaxation of the stack in our DFT code, 10 runs (362 atoms): 234 to 939 s each on 16 vCPUs (AMD EPYC, Intel Xeon)."]}